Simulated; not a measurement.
{"formula": "Tl3Pb2TaS6", "space_group": "C2/m", "property": "band gap", "method": {"name": "HSE06, without phonons or spin–orbit coupling, but for the values that name the coupling", "program": "dft", "known_error": "In our tests on 56 compounds of Tl, Pb or Bi, HSE06 without spin–orbit coupling missed the measured gap by 0.5 eV on average, and was usually too wide."}, "notes": ["The change that spin–orbit coupling makes to the gap is from HSE06 made self-consistent with it.", "In our tests on 16 gaps under 4 eV, HSE06 with the coupling was 0.2 eV narrower than measured on average, and it can be 1 eV narrower in an ionic crystal.", "Coordinates of k are in the reciprocal axes of the conventional cell."], "structure": {"cell": {"a": 7.106, "b": 12.082, "c": 7.463, "beta": 107.51}, "sites": [["Tl", "2a", 0, 0, 0], ["Tl", "4g", 0, 0.3274, 0], ["Pb", "4h", 0, 0.1661, 0.5], ["Ta", "2d", 0, 0.5, 0.5], ["S", "4i", 0.2858, 0, 0.7123], ["S", "8j", 0.2089, 0.3563, 0.6981]], "relaxed_in": "r²SCAN+rVV10", "starting_structure": "a calculated one from the Alexandria database"}, "values": {"band_gap_eV": 1.59, "gap_type": "indirect, but nearly direct", "valence_top_at": "zone-boundary point k = (0, 0, 0.5)", "conduction_bottom_at": "zone-boundary point k = (0, 1, 0.5)", "least_direct_gap_eV": 1.61, "least_direct_gap_at": "zone-boundary point k = (0.5, 0.5, 0)", "band_gap_with_spin_orbit_eV": 1.39, "gap_type_with_spin_orbit": "indirect", "least_direct_gap_with_spin_orbit_eV": 1.45}, "ground_state": {"method": "r²SCAN+rVV10", "program": "dft", "energy_above_hull_meV_per_atom": 3, "band_gap_eV": 1.2, "band_gap_with_spin_orbit_eV": 1.01, "magnetic_order": "none"}, "run_times": {"this_property": ["HSE06 single point with band energies, 2 runs (12 atoms): 7 s (18 k-points, bands at 2 k-points) and 44 s (63 k-points, bands at 8 k-points) on 16 vCPUs.", "HSE06+SOC single point with band energies (12 atoms, 18 k-points, bands at 2 k-points): 2.2 min on 16 vCPUs (Intel Xeon).", "Together these used 49 vCPU-minutes."]}}